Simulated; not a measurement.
{"formula": "MgHg2Cd2Se5", "space_group": "I-4m2", "property": "infrared spectrum", "method": {"name": "r²SCAN+rVV10, from the harmonic vibrations at Γ and the Born charges, with the response to a field in r²SCAN", "program": "dft", "known_error": "In our tests of r²SCAN on 200 measured infrared and Raman lines of 41 crystals, half of the frequencies were within 1.6% and nine in ten within 7%, soft ones worst, but no intensity was compared with a measurement."}, "notes": ["By symmetry, the optical modes are 4A1, seen in Raman spectra alone; and 5B2 + 9E, seen in both Raman and infrared spectra.", "Only a few kinds of bond are examined in naming a mode's motion, so it may also stretch others.", "The lines are at their harmonic, transverse frequencies. Stability away from Γ wasn't calculated. Intensities are areas, averaged over directions and for a mole of the formula as it's written. A relative one has the largest as 100, and is null where symmetry forbids the line. Brackets give the direction of the field that is absorbed. Only the main shares of the kinetic energy are given.", "The values leave out spin–orbit coupling.", "The remaining notes are on the crystal's structure and ground state.", "Without spin–orbit coupling, a narrow gap in r²SCAN+rVV10 of a compound of Sb, Te, Hg or Tl can be too wide as well as too narrow."], "caution": "Some of these results are doubtful; see the notes after them.", "structure": {"cell": {"a": 4.307, "c": 30.334}, "sites": [["Mg", "2a", 0, 0, 0], ["Hg", "4e", 0, 0, 0.1987], ["Cd", "4e", 0, 0, 0.403], ["Se", "2c", 0, 0.5, 0.25], ["Se", "4f", 0, 0.5, 0.0463], ["Se", "4f", 0, 0.5, 0.6473]], "relaxed_in": "r²SCAN+rVV10", "starting_structure": "a calculated one, made by putting other elements into a structure from the Materials Project or the Crystallography Open Database and relaxing it with the learned potential PET-OMat"}, "values": {"infrared_active_lines": 14, "strongest_line_cm-1": 136, "its_intensity_km_per_mol": 725, "total_intensity_km_per_mol": 2159, "highest_polar_longitudinal_frequency_cm-1": 313, "lines": [{"frequency_cm-1": 13, "symmetry": "E (⊥ c)", "relative_intensity": 0, "raman_active": true, "kinetic_energy": "Hg 83%"}, {"frequency_cm-1": 25, "symmetry": "E (⊥ c)", "relative_intensity": 1, "raman_active": true, "kinetic_energy": "Hg 41%, Cd 30%, Se 28%"}, {"frequency_cm-1": 35, "symmetry": "E (⊥ c)", "relative_intensity": 0, "raman_active": true, "kinetic_energy": "Cd 64%, Se 34%"}, {"frequency_cm-1": 59, "symmetry": "E (⊥ c)", "relative_intensity": 0, "raman_active": true, "kinetic_energy": "Se 64%, Mg 20%, Cd 16%"}, {"frequency_cm-1": 64, "symmetry": "A1", "relative_intensity": null, "raman_active": true, "kinetic_energy": "Hg 40%, Cd 31%, Se 29%"}, {"frequency_cm-1": 70, "symmetry": "B2 (∥ c)", "relative_intensity": 0, "raman_active": true, "kinetic_energy": "Hg 40%, Se 38%, Cd 17%"}, {"frequency_cm-1": 103, "symmetry": "A1", "relative_intensity": null, "raman_active": true, "kinetic_energy": "Hg 53%, Cd 32%"}, {"frequency_cm-1": 136, "symmetry": "E (⊥ c)", "relative_intensity": 100, "raman_active": true, "kinetic_energy": "Se 77%, Hg 20%"}, {"frequency_cm-1": 147, "symmetry": "B2 (∥ c)", "relative_intensity": 17, "raman_active": true, "kinetic_energy": "Se 55%, Cd 41%", "motion": "stretches Cd–Se"}, {"frequency_cm-1": 154, "symmetry": "B2 (∥ c)", "relative_intensity": 38, "raman_active": true, "kinetic_energy": "Se 76%, Hg 20%"}, {"frequency_cm-1": 157, "symmetry": "E (⊥ c)", "relative_intensity": 0, "raman_active": true, "kinetic_energy": "Se 81%"}, {"frequency_cm-1": 173, "symmetry": "A1", "relative_intensity": null, "raman_active": true, "kinetic_energy": "Se 94%"}, {"frequency_cm-1": 175, "symmetry": "E (⊥ c)", "relative_intensity": 19, "raman_active": true, "kinetic_energy": "Se 71%, Cd 29%", "motion": "stretches Cd–Se"}, {"frequency_cm-1": 180, "symmetry": "E (⊥ c)", "relative_intensity": 17, "raman_active": true, "kinetic_energy": "Se 69%, Cd 30%", "motion": "stretches Cd–Se"}, {"frequency_cm-1": 180, "symmetry": "B2 (∥ c)", "relative_intensity": 7, "raman_active": true, "kinetic_energy": "Se 79%, Cd 19%"}, {"frequency_cm-1": 195, "symmetry": "A1", "relative_intensity": null, "raman_active": true, "kinetic_energy": "Se 62%, Cd 37%", "motion": "stretches Cd–Se"}, {"frequency_cm-1": 278, "symmetry": "E (⊥ c)", "relative_intensity": 54, "raman_active": true, "kinetic_energy": "Mg 76%, Se 24%", "motion": "stretches Mg–Se"}, {"frequency_cm-1": 298, "symmetry": "B2 (∥ c)", "relative_intensity": 43, "raman_active": true, "kinetic_energy": "Mg 85%", "motion": "stretches Mg–Se"}]}, "ground_state": {"method": "r²SCAN+rVV10", "program": "dft", "energy_above_hull_meV_per_atom": 19, "magnetic_order": "none"}, "notes_on_the_results": {"notes": ["The Born charges, as means over directions and each element's atoms, are 2.11 for Mg, 2.72 for Hg, 2.31 for Cd and −2.43 for Se.", "The lowest vibration at Γ, at 13 cm⁻¹, is too near zero to tell whether the crystal would distort."]}, "run_times": {"this_property": ["r²SCAN+rVV10 finite-difference Γ-point phonons with their ground state (10 atoms, 144 k-points): 73 s on 16 vCPUs (AMD EPYC).", "r²SCAN DFPT permittivity and Born charges with their ground state (10 atoms, 144 k-points, further k-points of its own for the field's response): 67 s on 16 vCPUs (AMD EPYC).", "Together these used 37 vCPU-minutes."]}}